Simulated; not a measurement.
{"material": "amorphous Sb₃₄Ge₃₂Te₃₄", "family": "selector and phase-change alloys", "design": {"base": "Te", "second": "Sb", "second_percent": 34, "third": "Ge", "third_percent": 32, "fourth": null, "fourth_percent": 0}, "nominal_atomic_percent": {"Ge": 32.0, "Sb": 34.0, "Te": 34.0}, "method": "One cell of this glass, which learned potentials quenched from the melt and DFT then relaxed. One cell's values scatter about the glass's. The melts were cooled under a load, which was chosen to bring six trial glasses near their measured densities. So fast a quench leaves more disorder than a real glass has, and the composition may really crystallise or unmix. VASP then calculated the cells in r²SCAN+rVV10 at one k-point, without spin. A cell counts as relaxed if no force is over 0.15 eV/Å. A learned potential proposes how the ions follow a strain or a field, and directions in which it slides are pinned. That can leave one cell's modulus a fifth too high. The moduli are Voigt's averages, an upper bound. Neighbours are counted within 0.4 Å of the sum of their covalent radii but not across four-membered rings, and their means are over the atoms. The mean bond length averages each kind of bond's median. The formation energy is from the elements' crystals and molecules, whose runs had their own cutoff and k-meshes, with no correction. The electrons' responses are plain r²SCAN's. The spectrum is of independent electrons on a finer mesh, with the empty bands raised by HSE06's shift. Tauc's line is fitted where α is 100,000 to 400,000 per cm. The index is at 1550 nm, from that spectrum alone. The index leaves out the defects' absorption, below the Tauc gap or under 0.25 eV in r²SCAN. A nearly gapless cell's index can be a fifth from the others'.", "check_against_measurements": {"summary": "Against measurements on chalcogenide films and glasses, this method's mean error, and its root-mean-square error in a change, were: density 3% low and 4% (32 cases, and 1 with no value); Young's modulus 14% low and 20% (32 cases); index 7% high and 11% (18 cases); dielectric constant κ 4% high and 24% (8 cases, and 2 with no value); Tauc gap 22% low and 29% (27 cases). Over amorphous materials of all sorts, they were 1% high and 2% for 50 bond lengths, and 1% high and 13% for 53 coordination numbers. Between like materials the Tauc gap did no better than predicting no change. There were too few cases to judge dielectric constant κ. No formation energy or thermal conductivity was compared.", "properties": {"density": {"bar": "met", "least_change_taken_as_resolved": "10%"}, "Young's modulus": {"bar": "missed, with an error in a change of 20%, against a bar of 13% and 44% for predicting no change", "least_change_taken_as_resolved": "22%"}, "refractive index": {"bar": "missed, with an error in a change of 11%, against a bar of 3.5% and 22% for predicting no change", "least_change_taken_as_resolved": "13%"}, "mean bond length": {"bar": "missed, with an error in a change of 2.7% among films, against a bar of 2% and 22% for predicting no change", "least_change_taken_as_resolved": "4%"}, "mean coordination number": {"bar": "missed, with an error in a change of 13% (15% among films), against a bar of 10% and 69% for predicting no change", "least_change_taken_as_resolved": "17%"}}, "failed": {"Tauc gap, between like materials": "an error in a change of 29%, against a bar of 9% and 24% for predicting no change"}}, "atoms_in_the_cell": {"Ge": 32, "Sb": 34, "Te": 34}, "density_g_per_cm3": 5.663, "youngs_modulus_gpa": 29.964, "mean_coordination": 3.04, "mean_bond_length_angstrom": 2.723, "formation_energy_ev_per_atom": 0.091, "bulk_modulus_gpa": 21.029, "shear_modulus_gpa": 11.867, "failures": [], "structure_from_the_learned_potential": {"cubic_cell_side_angstrom": 14.544, "positions_angstrom": {"Ge": [[2.364, 4.524, 0.027], [8.269, 8.514, 4.52], [5.438, 5.037, 2.476], [9.369, 4.506, 6.843], [7.809, 0.005, 10.635], [5.403, 2.216, 5.617], [2.278, 9.432, 6.497], [2.271, 12.647, 1.245], [2.984, 7.093, 6.886], [5.637, 3.137, 12.791], [1.372, 10.073, 4.319], [5.031, 5.851, 6.002], [2.487, 10.36, 2.134], [1.305, 8.356, 1.275], [11.163, 13.165, 0.005], [9.683, 11.861, 1.901], [14.424, 4.364, 0.606], [11.074, 6.319, 13.689], [2.174, 4.306, 12.082], [2.801, 7.119, 9.321], [11.323, 14.264, 12.293], [0.522, 7.297, 10.213], [9.776, 7.966, 2.576], [0.045, 12.635, 7.128], [12.561, 2.444, 3.566], [10.558, 2.178, 9.751], [12.311, 9.559, 0.105], [14.244, 8.227, 13.977], [12.711, 1.119, 9.118], [7.671, 1.476, 12.62], [13.515, 5.958, 13.513], [5.77, 8.999, 7.777]], "Sb": [[2.194, 13.085, 13.144], [4.264, 2.742, 0.696], [13.329, 2.984, 7.277], [8.889, 11.658, 13.01], [1.123, 9.244, 11.985], [5.167, 10.504, 1.925], [9.442, 5.115, 11.873], [9.559, 2.207, 1.179], [0.668, 5.87, 6.307], [9.853, 12.824, 10.606], [5.608, 13.11, 10.462], [13.756, 11.23, 11.149], [10.475, 5.48, 1.682], [14.29, 4.94, 11.169], [8.358, 7.603, 10.875], [13.801, 0.14, 11.363], [8.704, 1.074, 3.702], [6.476, 7.392, 13.14], [12.191, 0.925, 1.262], [13.53, 2.296, 13.565], [8.347, 1.436, 8.432], [6.787, 3.582, 9.623], [6.887, 10.601, 11.227], [9.53, 12.301, 6.029], [9.511, 8.267, 6.928], [2.911, 11.937, 9.172], [10.306, 2.191, 12.404], [1.774, 1.213, 14.117], [5.013, 13.451, 13.247], [13.112, 5.002, 2.901], [3.325, 13.78, 5.076], [0.569, 10.363, 8.378], [10.313, 8.996, 12.945], [11.584, 9.952, 2.634]], "Te": [[0.06, 7.934, 3.577], [0.782, 0.039, 2.116], [11.408, 10.221, 6.12], [13.474, 11.835, 14.094], [14.397, 1.483, 5.121], [5.925, 14.254, 6.129], [10.616, 2.277, 5.401], [7.834, 10.648, 8.437], [11.725, 9.42, 10.451], [4.752, 10.593, 13.613], [3.35, 6.928, 0.486], [1.91, 14.405, 7.735], [7.307, 6.177, 8.446], [12.2, 13.384, 7.937], [4.304, 11.097, 6.744], [4.656, 13.321, 2.216], [7.113, 3.725, 4.328], [14.365, 12.152, 4.56], [5.86, 7.6, 3.965], [4.572, 3.21, 7.903], [13.53, 7.384, 8.048], [3.223, 1.963, 4.262], [3.266, 5.143, 4.031], [10.848, 13.52, 3.711], [10.935, 6.207, 5.491], [1.272, 3.839, 8.209], [8.096, 14.46, 0.178], [8.101, 8.824, 0.656], [4.185, 5.581, 10.945], [11.057, 4.68, 9.176], [7.398, 4.876, 14.109], [7.636, 11.07, 4.272], [2.698, 1.895, 11.3], [4.226, 9.217, 10.055]]}}, "structure_relaxed_by_dft": {"cubic_cell_side_angstrom": 14.687, "positions_angstrom": {"Ge": [[2.277, 4.691, 14.647], [8.354, 8.45, 4.374], [5.742, 4.74, 2.762], [9.437, 4.426, 7.181], [7.91, 0.146, 10.891], [5.5, 2.045, 5.947], [2.203, 9.409, 6.52], [2.43, 12.792, 1.372], [2.949, 7.075, 6.907], [5.681, 3.218, 12.817], [1.25, 10.107, 4.347], [5.01, 5.767, 6.027], [2.446, 10.451, 2.179], [1.219, 8.51, 1.175], [11.422, 13.332, 0.101], [9.731, 12.01, 1.679], [14.502, 4.516, 0.567], [11.125, 6.588, 13.8], [2.07, 4.409, 12.163], [2.803, 7.236, 9.39], [11.442, 14.461, 12.528], [0.49, 7.419, 10.266], [9.826, 8.006, 2.364], [14.669, 12.749, 7.133], [12.691, 2.492, 3.691], [10.704, 2.238, 9.99], [12.361, 9.741, 14.575], [14.291, 8.342, 14.001], [12.844, 1.104, 9.314], [7.808, 1.662, 12.836], [13.539, 6.052, 13.567], [5.874, 9.056, 7.893]], "Sb": [[2.348, 13.218, 13.415], [4.149, 2.816, 0.529], [13.433, 3.004, 7.48], [8.863, 11.875, 13.016], [1.094, 9.336, 12.045], [5.157, 10.389, 1.913], [9.561, 5.251, 11.97], [9.759, 2.231, 1.394], [0.568, 5.895, 6.444], [9.954, 13.131, 10.731], [5.621, 13.516, 10.618], [14.106, 11.493, 11.088], [10.55, 5.503, 1.575], [14.351, 5.072, 11.222], [8.49, 7.665, 10.857], [13.938, 0.12, 11.548], [8.82, 1.052, 3.877], [6.536, 7.484, 13.111], [12.416, 0.909, 1.375], [13.736, 2.281, 13.862], [8.456, 1.547, 8.655], [6.861, 3.661, 9.829], [6.873, 10.96, 11.163], [9.586, 12.24, 5.988], [9.554, 8.237, 6.8], [3.035, 12.052, 9.142], [10.486, 2.282, 12.673], [1.849, 1.221, 14.254], [5.184, 13.474, 13.481], [13.135, 5.073, 2.828], [3.526, 13.757, 5.091], [0.65, 10.535, 8.465], [10.432, 9.342, 12.746], [11.593, 10.027, 2.421]], "Te": [[0.065, 7.917, 3.486], [1.068, 0.087, 2.301], [11.49, 10.154, 5.992], [13.662, 12.017, 14.292], [14.671, 1.762, 5.27], [6.06, 14.201, 6.383], [10.797, 2.183, 5.56], [7.851, 10.851, 8.482], [11.858, 10.023, 10.33], [4.744, 10.623, 13.741], [3.266, 7.106, 0.296], [1.931, 14.443, 7.725], [7.417, 6.107, 8.426], [12.317, 13.516, 8.045], [4.298, 11.0, 6.721], [4.92, 13.203, 2.342], [7.277, 3.707, 4.912], [14.358, 12.17, 4.596], [5.972, 7.37, 3.881], [4.599, 3.059, 8.188], [13.604, 7.56, 8.128], [3.6, 1.757, 4.191], [3.383, 5.013, 3.992], [10.823, 13.53, 3.696], [10.863, 6.057, 5.564], [1.236, 3.918, 8.356], [7.973, 0.252, 0.392], [8.192, 8.92, 0.44], [4.12, 5.602, 11.018], [11.194, 4.798, 9.431], [7.319, 4.984, 14.216], [7.637, 11.0, 4.266], [2.516, 1.95, 11.441], [4.341, 9.252, 10.18]]}}, "run_times": ["melt and quench on a learned NEP in LAMMPS, and an anneal on PET-MAD-S 1.6, 6 runs (100 atoms): 1,160 to 1,261 s each on 4 vCPUs (AMD EPYC).", "r²SCAN+rVV10 relaxation in VASP, 6 runs (100 atoms): 734 to 1,716 s each on 16 vCPUs (AMD EPYC, Intel Xeon).", "r²SCAN response to a field in VASP, with no result, 2 runs: 109 to 121 s each on 16 vCPUs (AMD EPYC).", "r²SCAN+rVV10 elastic constants in VASP, 6 runs (100 atoms): 737 to 2,111 s each on 16 vCPUs (AMD EPYC, Intel Xeon).", "HSE06 levels in VASP, 4 runs (100 atoms): 148 to 330 s each on 16 vCPUs (AMD EPYC, Intel Xeon).", "r²SCAN optical spectrum in VASP, 4 runs (100 atoms): 558 to 904 s each on 16 vCPUs (AMD EPYC).", "r²SCAN response to a field in VASP, 2 runs (100 atoms): 2,859 to 4,981 s each on 16 vCPUs (AMD EPYC).", "r²SCAN+rVV10 force constants in VASP, 2 runs (100 atoms): 587 to 688 s each on 16 vCPUs (AMD EPYC)."]}